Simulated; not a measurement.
{"step": "Ru(cyclo[CCHCHCHCH])(Cp)* → Ru(Cp)* + cyclo[CCHCHCHCH]*", "abbreviations": {"Cp": "cyclopentadienyl, C5H5"}, "face": "CsCl-type RuSi(110)", "about": "Part of a network of reactions for the thermal atomic layer deposition of RuSi on itself. The slab was cut from the crystal at rev-vdW-DF2's lattice (a = 2.931 Å), and is 6.3 Å thick, with its lowest 50% of atoms held and Ru and Si outermost. In rev-vdW-DF2 it had the lowest surface energy of 8 endings of 5 low-index faces that aren't polar, each in its smallest cell, at chemical potentials midway between those of the film's equilibria with its two neighbouring solids. In rev-vdW-DF2's tests of this slab with Cl, CO and an adatom, a finer k-mesh than the energies' moved an energy of adsorption by up to 0.03 eV (1.5%), a wider cell (where the site was the same) by 0.02 eV (1.1%), and more held layers by 0.04 eV (2.2%), where the percentages are of those energies' mean size. The film is taken to be this form of the crystal, though it may grow in another, or be amorphous.", "method": "Plane-wave PAW DFT in our DFT code. rev-vdW-DF2 made the structures and vibrations, from starts that learned potentials proposed, and r²SCAN+rVV10, optB88-vdW and RPBE are single points on those structures. optB88-vdW is close kin to rev-vdW-DF2, so their agreement shows little, and RPBE has no dispersion, so it binds large fragments too weakly. A star marks what is adsorbed. Each fragment is alone in its cell on a clean face, where a film that grows is crowded and rough. Energies are electronic, with no zero-point energy unless they say so. The slab is Ru56Si56, with its lowest 56 atoms held, in a cell of 1.70 nm² by 25 Å, with a dipole correction. Its k-mesh is 2×2 shifted for structures and 3×3 for energies, which are extrapolated from a Gaussian smearing of 0.2 eV. Each energy had a search for lower electronic states. rev-vdW-DF2's also tested for a magnet, and the other methods have spin only where it found one. Wavenumbers are with the slab held still, so by the reduced mass the stretch of a bond to one of its atoms is too low, by up to about half where that atom is much the lighter. Reactants and products are each at their lowest found, and apart, from runs that aren't among those timed here. Atoms count as bonded within 1.22 times the sum of their covalent radii plus 0.1 Å, and hollows of different stacking aren't told apart.", "search": "The learned potential PET-MAD began 32 scans, and refined the lowest, which it also tried at 24 other places. Another learned potential climbed from 32 copies of the lowest tops. DFT tried 2 of the lowest paths, and a lower one may exist. Moves between sites and conformers are taken to be faster than the step. One calculator jumped between all these structures, which is the likely cause of any warning on its trajectory's energy.", "known_errors": ["Against 15 barriers of small molecules on Ru, Rh, Ir and NiAl, derived from measurements (three are those of functionals that match molecular beams, one of them RPBE), the mean absolute error was 0.41 eV (46% of the mean size) in rev-vdW-DF2, 0.50 (55%) in r²SCAN+rVV10, 0.35 (39%) in optB88-vdW and 0.16 (18%) in RPBE. On average rev-vdW-DF2 put the 7 from the gas 0.56 eV (77%) too low, the 5 splittings on the surface 0.29 eV (31%) too low and the 3 recombinations 0.28 eV (22%) too high. In rev-vdW-DF2, 29 differences between them of over 0.2 eV (0.87 on average) were 58% off, and 86% had the right sign. So rev-vdW-DF2 missed our pass mark (0.2 eV and 25%, with differences under 50% off and 85% right in sign). RPBE met it. Trends between faces are barely tested. No measured case had a halogen, a precursor or a large ligand, or was on Mo or a silicide.", "In all 26 whole reactions that were checked against tabulated enthalpies (of metal halides, carbonyls and RuO₄), all four methods put the way from the gaseous precursor to the film too far uphill, by a mean 1.6 to 1.9 eV a molecule (47% to 57% of the mean size). Their spread doesn't show this error, and how it's shared among the steps is unknown.", "A random 162 steps were searched again on PET-MAD alone, about three times as hard and from another seed. In rev-vdW-DF2 its top was over 0.1 eV lower (about 14% of a typical barrier) in 24, and that much higher in 11. Only 10 of the lower ones were converged saddles that lead to the products, and those were at most 0.5 eV lower.", "As a test of the program alone, VASP made r²SCAN+rVV10 single points on the same structures for 1099 steps of smaller fragments without spin. Its barriers differed from our DFT code's by a mean 0.004 eV (0.6% of their mean size), and by at most 0.03."], "outcome": "The top is a saddle that was converged on DFT's forces, with a negative curvature along its mode. DFT relaxations from its two sides gave the structures before and after it. Those could stop at 0.05 eV/Å, so either may be a shelf and no true minimum.", "top_above_the_reactants_eV": {"rev-vdW-DF2": 1.12, "r²SCAN+rVV10": 1.12, "optB88-vdW": 1.09, "RPBE": 0.97, "range": "0.15 eV, 14% of their mean size (0.03 eV without RPBE)"}, "reaction_energy_eV": {"rev-vdW-DF2": 0.43, "r²SCAN+rVV10": 0.37, "optB88-vdW": 0.37, "RPBE": 0.26, "range": "0.17 eV, 48% of their mean size (0.06 eV without RPBE)", "signs": "agree"}, "rates": {"about": "By transition-state theory, at kT/h over the highest in free energy of the top and the two sides, with no tunnelling, diffusion or count of equivalent paths. Where two fragments meet, a constant is per site, and is to be multiplied by both coverages. The adsorbate's atoms vibrate harmonically on a rigid slab, with imaginary modes and those under 50 cm⁻¹ raised to that, which understates the entropy of what is loosely bound.", "°C": [200, 300, 400], "forward": {"rev-vdW-DF2_zero_point_change_to_the_top_eV": -0.03, "rev-vdW-DF2_prefactor_over_the_top_at_300_°C_per_s": "7.5e+12", "log10_rate_constant_per_s": {"rev-vdW-DF2": [1.3, 3.3, 4.8], "r²SCAN+rVV10": [1.3, 3.4, 4.8], "optB88-vdW": [1.6, 3.6, 5.0], "RPBE": [2.9, 4.7, 5.9], "range": [1.6, 1.4, 1.1], "range_without_RPBE": [0.3, 0.3, 0.2]}}, "backward": {"rev-vdW-DF2_zero_point_change_to_the_top_eV": -0.02, "rev-vdW-DF2_prefactor_over_the_top_at_300_°C_per_s": "2.7e+12", "log10_rate_constant_per_s": {"rev-vdW-DF2": [5.2, 6.5, 7.4], "r²SCAN+rVV10": [4.7, 6.0, 7.0], "optB88-vdW": [4.9, 6.2, 7.2], "RPBE": [5.1, 6.4, 7.3], "range": [0.5, 0.5, 0.4], "range_without_RPBE": [0.5, 0.5, 0.4]}}}, "in_rev-vdW-DF2": {"apart": {"Ru(cyclo[CCHCHCHCH])(Cp)*": "Ru to 2 Ru and 2 Si; C to 1 Ru (×2)", "Ru(Cp)*": "Ru to 2 Ru and 2 Si", "cyclo[CCHCHCHCH]*": "C to 2 Ru and 1 Si; C to 1 Ru (×2)"}, "along_the_path": {"before": {"eV_against_the_top_on_the_structures_mesh": -1.09, "parting_Ru1–C12_Å": 2.07, "bonded": "Ru to 2 Ru and 2 Si; C to 1 Ru (×2)"}, "top": {"eV_against_the_top_on_the_structures_mesh": 0.0, "parting_Ru1–C12_Å": 3.26, "bonded": "Ru to 2 Ru and 2 Si; C to 1 Ru and 1 Si; C to 1 Si; C to 1 Ru"}, "after": {"eV_against_the_top_on_the_structures_mesh": -0.05, "parting_Ru1–C12_Å": 3.6, "bonded": "Ru to 2 Ru and 2 Si; C to 1 Ru and 1 Si; C to 1 Si; C to 1 Ru"}}, "at_the_top": {"bonds_to_the_slab_Å": {"Ru1–Si(s)": [2.29, 2.41], "Ru1–Ru(s)": [2.76, 2.87], "C12–Ru(s)": [2.13], "C12–Si(s)": [2.15], "C13–Si(s)": [2.28], "C19–Ru(s)": [2.27]}, "own_bonds_Å": {"Ru1–C2": 2.22, "Ru1–C4": 2.25, "C2–C4": 1.43, "Ru1–C6": 2.27, "C4–C6": 1.43, "Ru1–C8": 2.23, "C6–C8": 1.43, "Ru1–C10": 2.21, "C2–C10": 1.44, "C8–C10": 1.43, "C12–C13": 1.44, "C13–C15": 1.44, "C15–C17": 1.37, "C12–C19": 1.48, "C17–C19": 1.45}, "bader_charge_e": -0.84, "bader_charges_e": {"Ru1": 0.0, "C2": -0.1, "C4": -0.09, "C6": -0.09, "C8": -0.1, "C10": -0.1, "C12": -0.41, "C13": -0.21, "C15": -0.05, "C17": -0.06, "C19": -0.15}, "work_function_eV": {"clean": 5.13, "with_it": 4.58}, "d_band_centre_of_the_bonded_atoms_when_clean_eV": -1.32, "largest_move_of_a_slab_atom_Å": 0.2, "wavenumbers_cm-1": "48 51 62 87 94 100 119 153 181 205 222 309 338 345 352 554 560 563 602 707 734 771 784 799 800 802 804 808 811 869 880 883 978 985 986 1007 1036 1037 1040 1086 1095 1124 1232 1241 1281 1329 1332 1349 1394 1400 1469 3079 3085 3109 3128 3131 3134 3144 3149 3155", "structure_Å": "Ru1 0.00 0.00 1.72; C2 -0.64 -0.94 3.62; H3 -0.97 -1.97 3.69; C4 0.70 -0.46 3.81; H5 1.56 -1.07 4.04; C6 0.68 0.96 3.65; H7 1.54 1.63 3.74; C8 -0.66 1.37 3.34; H9 -0.99 2.39 3.18; C10 -1.48 0.20 3.34; H11 -2.56 0.17 3.18; C12 2.82 -1.64 1.71; C13 3.53 -2.70 2.37; H14 3.20 -3.74 2.40; C15 4.60 -2.16 3.17; H16 5.28 -2.74 3.78; C17 4.62 -0.79 2.99; H18 5.30 -0.09 3.48; C19 3.56 -0.42 2.08; H20 3.03 0.53 2.24; Si(s) 1.46 0.93 0.05; Si(s) -1.09 -0.98 -0.04; Ru(s) 1.57 -1.67 -0.01; Ru(s) -0.99 1.74 -0.18; Si(s) 3.87 -2.63 0.11; Ru(s) 3.89 -0.04 -0.13"}}, "notes": ["Whatever has over nine atoms other than H is in a wider cell than the rest. Each energy is taken against its own cell's clean slab."], "doubts": ["Some of these results are doubtful; see the notes after them."], "notes_on_the_results": {"doubts": ["On a rigid slab the saddle has no imaginary mode, so its lowest one is left out of the rates."]}, "run_times": ["a search for a fragment's poses with the learned potential PET-MAD (132 atoms): 1,309 s on 16 vCPUs (Intel Xeon).", "a search for a step's saddles with the learned potential PET-MAD (132 atoms): 1,215 s on 16 vCPUs (AMD EPYC).", "rev-vdW-DF2 search for a saddle and its ends in our DFT code, with the learned potential PET-MAD choosing the steps, 2 runs (132 atoms): 736 to 2,365 s each on 16 vCPUs (AMD EPYC).", "rev-vdW-DF2 relaxation of a slab in our DFT code (112 atoms): 51 s on 16 vCPUs (AMD EPYC).", "rev-vdW-DF2 single point on a slab in our DFT code, with a search for lower electronic states, 3 runs (112 to 132 atoms): 32 to 930 s each on 16 vCPUs (AMD EPYC).", "r²SCAN+rVV10 single point on a slab in our DFT code, with a search for lower electronic states, 2 runs (112 to 132 atoms): 232 to 568 s each on 16 vCPUs (AMD EPYC, Intel Xeon).", "optB88-vdW single point on a slab in our DFT code, with a search for lower electronic states, 2 runs (112 to 132 atoms): 64 to 116 s each on 16 vCPUs (AMD EPYC, Intel Xeon).", "RPBE single point on a slab in our DFT code, with a search for lower electronic states, 2 runs (112 to 132 atoms): 51 to 85 s each on 16 vCPUs (AMD EPYC).", "searches for saddles and their ends with a learned potential, and not DFT (132 atoms): 40 s on one shared H100.", "rev-vdW-DF2 force constants of an adsorbate by finite differences in our DFT code, 4 runs (132 atoms): 623 to 879 s each on 16 vCPUs (AMD EPYC, Intel Xeon)."]}